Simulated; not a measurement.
{"formula": "Rb4SrMn3F12", "space_group": "Im-3m", "property": "electric field gradients and quadrupole couplings", "method": {"name": "r²SCAN+U (U = 1.7 eV on Mn)", "program": "dft", "known_error": "In our tests on 74 crystals, none a known magnet or with a U, 83 quadrupole couplings lay typically 10% from the measured ones, but small ones can be far off, and in four salts with nearly degenerate d orbitals Fe's Mössbauer splittings were mostly 1.6 to 3 times too large."}, "notes": ["The gradients are for atoms at rest. Vzz is the tensor's principal value of largest size. A coupling is the size of eQVzz/h, for the isotope's tabulated quadrupole moment Q (Stone, IAEA, INDC(NDS)-0833, 2021). A site's number counts its element's sites in the structure's order.", "The gradients are those of the magnetic state, whose order, uneven filling of the orbitals or slight distortion can give a site a gradient or an asymmetry that the structure's symmetry forbids. Where it makes a site's atoms differ, the largest is given. An NQR line leaves out the hyperfine field of that order, which would split it.", "The remaining notes are on the crystal's structure and ground state.", "In our tests on five chlorides and bromides, the gap in r²SCAN with a U was up to 1.5 eV too narrow. We have tested no fluoride, whose gap may be several eV too narrow.", "r²SCAN+U can choose the wrong magnetic order, or give one to a crystal that really has none."], "structure": {"cell": {"a": 8.725}, "sites": [["Rb", "8c", 0.25, 0.25, 0.25], ["Sr", "2a", 0, 0, 0], ["Mn", "6b", 0, 0.5, 0.5], ["F", "12d", 0.25, 0, 0.5], ["F", "12e", 0.2661, 0, 0]], "relaxed_in": "r²SCAN+U (U = 1.7 eV on Mn)", "starting_structure": "a calculated one from the Alexandria database"}, "values": {"sites": {"Rb": {"Vzz_1e21_V_per_m2": 3.01, "asymmetry": 0.0, "isotope": "87Rb", "quadrupole_coupling_size_MHz": 9.71, "highest_NQR_line_MHz": 4.85}, "Sr": {"Vzz_1e21_V_per_m2": 0.0}, "Mn": {"Vzz_1e21_V_per_m2": -3.92, "asymmetry": 0.0, "Vzz_axis": "along ⟨100⟩ (towards a neighbouring F)", "isotope": "55Mn", "quadrupole_coupling_size_MHz": 31.3, "highest_NQR_line_MHz": 9.39}, "F1": {"Vzz_1e21_V_per_m2": 5.94, "asymmetry": 0.0}, "F2": {"Vzz_1e21_V_per_m2": 2.75, "asymmetry": 0.0}}}, "ground_state": {"method": "r²SCAN+U", "program": "dft", "energy_above_hull_meV_per_atom": 33, "magnetic_order": "antiferromagnetic"}, "notes_on_the_results": {"notes": ["Among the atoms of Mn, Vzz lies along 3 different directions.", "By Löwdin's projections, Mn's d orbitals hold 5.20 electrons, and dxy + dx²−y² − (dxz + dyz)/2 − dz² is −0.01, with z along the axis of Vzz. These counts move charge from anions to cations, so they compare only between sites with like neighbours, and to about 0.03 electron. A positive imbalance makes Vzz more positive, but uneven p orbitals, which aren't counted, often outweigh it."]}, "run_times": {"this_property": ["r²SCAN+U single point with electric field gradients (40 atoms, 54 k-points, spin-polarised): 27 s on 16 vCPUs (Intel Xeon).", "r²SCAN+U single point (40 atoms, 54 k-points, spin-polarised): 33 s on 16 vCPUs (Intel Xeon).", "Together these used 16 vCPU-minutes."]}}